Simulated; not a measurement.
{"formula": "FeGe", "space_group": "P6/mmm", "property": "relaxed structure and ground state", "method": {"name": "r²SCAN+D3", "program": "dft", "in_general": "The crystal is relaxed with density functional theory in a plane-wave PAW code, using r²SCAN+D3, with spin. That is r²SCAN, a meta-GGA functional, with the D3(BJ) correction for dispersion forces. DFT starts from a learned potential's guess (PET-MAD or PET-OMat) where that lies near the starting structure, and from the starting structure too where the guess goes far. A few collinear magnetic orders are tried wherever a moment survives, and the relaxation keeps the starting symmetry unless such an order lowers it. All this is at 0 K, for perfectly ordered crystals, without zero-point energy, spin–orbit coupling or a Hubbard U. D3 adds an attraction between pairs of atoms, whose strength goes by their elements and their numbers of neighbours. It is used with Becke–Johnson damping and without its three-body term. D4 has one, but its pair terms differ too, since they depend on charges and have other fitted numbers. In the binding between layers, chains or molecules, that difference outweighed the triples in about half of 38 crystals that we compared. For some elements the pairs' strength can change abruptly with the number of neighbours, which put steps of up to 75 meV per atom in the energies of their measured crystals as we scaled the cells. Such steps turned up with Cr, Mn, Fe, Co, Ni, Ge, Mo, Tc, Ru, Pd, In, Sn, W, Re, Tl and Pb, though seldom with some of them.", "caveats": ["In our tests, without D3, r²SCAN made most magnetic metals' net moments too large, a few by over half. A weak moment can be several times too large, and even a large one may not be real.", "r²SCAN puts the magnetic metals Cr, Fe and Co too low in energy beside many of their compounds, so one that has been made can seem unstable, most of all where that element is among its competing phases. In our tests, the formation energies of CoSb, Co₂P, Zr₂Co, HfCo₂, FeGe, FeSi and Cr₃Si lay about 0.1 to 0.2 eV per atom above measured ones, but those of Pt's alloys with Cr or Fe (CrPt₃, FePt, FePt₃ and Fe₃Pt) lay about as far below."]}, "notes": ["r²SCAN puts the magnetic metals Cr, Fe and Co too low in energy beside many of their compounds, so one that has been made can seem unstable, most of all where that element is among its competing phases. In our tests, the formation energies of CoSb, Co₂P, Zr₂Co, HfCo₂, FeGe, FeSi and Cr₃Si lay about 0.1 to 0.2 eV per atom above measured ones, but those of Pt's alloys with Cr or Fe (CrPt₃, FePt, FePt₃ and Fe₃Pt) lay about as far below.", "In our tests, without D3, r²SCAN made most magnetic metals' net moments too large, a few by over half. A weak moment can be several times too large, and even a large one may not be real.", "The dispersion term of r²SCAN+D3 can change abruptly with an atom's number of neighbours. As we scaled measured crystals' cells, this put steps of up to 43 meV per atom in the energies of some with Fe, and of up to 5 meV per atom in the energies of some with Ge. We didn't check this crystal or its elements' references for such a step. One could make its cell and energy wrong."], "values": {"volume_Å3_per_atom": 14.42, "density_g_per_cm3": 7.4, "formation_energy_eV_per_atom": -0.011, "band_gap_eV": 0.0, "magnetic_order": "antiferromagnetic", "net_spin_moment_μB_per_formula_unit": 0.0, "largest_atomic_spin_moment_μB": 2.28}, "structure": {"cell": {"a": 4.956, "c": 4.067}, "sites": [["Fe", "3f", 0.5, 0, 0], ["Ge", "1a", 0, 0, 0], ["Ge", "2d", "1/3", "2/3", 0.5]], "relaxed_in": "r²SCAN+D3", "starting_structure": "a calculated one from the Materials Project", "before_relaxation": {"space_group": "P6/mmm", "cell": {"a": 4.998, "c": 4.116}, "sites": [["Fe", "3f", 0.5, 0, 0], ["Ge", "1a", 0, 0, 0], ["Ge", "2d", "1/3", "2/3", 0.5]]}}, "notes_on_the_results": {"notes": ["Relaxed FeGe: space group P6/mmm, 6 atoms in the primitive cell, 14.42 Å³ per atom, 7.40 g/cm³", "Neighbours: Fe has 4 Fe at 2.48 Å and 6 Ge (2 at 2.48 and 4 at 2.49 Å). Ge1 has 6 Fe at 2.48 Å. Ge2 has 6 Fe at 2.49 Å and 3 Ge at 2.86 Å.", "Formation energy: −0.011 eV per atom, from ferromagnetic bcc Fe (space group Im-3m) and Ge (space group Fd-3m).", "Magnetism: undecided, since the lowest states are too close to rank with confidence. One has a net moment of 2.2 μB per formula unit, and the results here are for another, which is antiferromagnetic, with no net moment. Spins are parallel out to 2.48 Å, and opposed in all of the Fe–Fe pairs at 4.07 Å and in none at 4.29 Å. The spins form alternating (001) layers, 4.1 Å apart. The moments within atomic spheres, whose radii are about 0.4 of each atom's shortest bond and so grow with it, are Fe ±2.28, Ge1 ±0.14 μB.", "This is the lowest state found from 14 collinear starts. On the structure relaxed from parallel spins, rougher runs with fewer k-points give the states these energies in meV per Fe, by the share of Fe–Fe pairs that are opposed: this order (none at 2.48 Å, all at 4.09 Å and none at 4.30 Å), −7.8; parallel, 0; 1/3 at 2.48 Å, all at 4.09 Å and 2/3 at 4.30 Å, +87; 1/3 at 2.48 Å, none at 4.09 Å and 2/3 at 4.30 Å, +127. With each relaxed and with the full k-points, this state lies 3.2 meV per Fe below parallel spins. The list leaves out further states, from +131 up.", "Band gap (r²SCAN+D3): none, so it is a metal. The density of states at the Fermi level, averaged over about 0.1 eV, is 0.67 per eV per atom."]}, "run_times": {"this_calculation": ["r²SCAN+D3 single point, 19 runs: from 4 s (6 atoms, 441 k-points, light settings) to 25 s (12 atoms, 240 k-points, spin-polarised, light settings) on 4 vCPUs (AMD EPYC), summing to 3.8 min.", "r²SCAN+D3 single point, 3 runs (12 atoms, spin-polarised): from 9 s (245 k-points, light settings) to 31 s (540 k-points) on 16 vCPUs, summing to 49 s.", "r²SCAN+D3 relaxation, 5 runs (spin-polarised): from 9 s (6 atoms, 576 k-points, 7 steps) to 87 s (12 atoms, 256 k-points, 7 steps) on 16 vCPUs, summing to 3.6 min.", "r²SCAN+D3 single point with band energies (12 atoms, 600 k-points, bands at 125 k-points, spin-polarised): 28 s on 16 vCPUs (Intel Xeon).", "s-dftd3, D3 dispersion energies at several volumes (6 atoms): 1 s on 4 vCPUs (AMD EPYC).", "Together these used 94 vCPU-minutes."]}}